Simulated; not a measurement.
{"property": "core-level binding energies and their shifts (XPS)", "surface": "bare Co(0001)", "species": "PhSH (benzenethiol), after a reaction on the surface. It is split into C6H5S (bonded to the surface's Co) and H (bonded to the surface's Co). Within the adsorbate 1 S–H bond opened.", "structure_from": "r²SCAN+rVV10 in our DFT code relaxed it, after a search with a learned potential. That search was for the whole adsorbate and met this product on the way, so other products may lie lower, and the barrier to it wasn't calculated. In that functional it lies at -3.75 eV from the clean slab and the free adsorbate.", "series": ["Core levels of the products of the adsorption of H2S and the thiols, RSH, on bare Co(0001), changing the group R", "Core levels of the products of the adsorption of substituted benzenes on bare Co(0001), changing the substituent", "Core levels of the products of the adsorption of PhSH on the close-packed faces of bare metals, changing the metal", "Core levels of the products of the adsorption of PhSH on the metals, nitrides and oxides that meet in selective deposition, changing the surface"], "slab": "The slab was cut from the bulk crystal, with 4 atomic layers. The lowest 2 are held at the bulk's places. Here its cell has 64 Co, S, 6 C and 6 H in all, on 0.84 nm², which makes 1.19 of the added species per nm².", "definition": "A binding energy is the energy that takes one electron out of that atom's core shell, with the other electrons relaxed and the nuclei held, as in the main line of an X-ray photoelectron spectrum (XPS). It counts from the Fermi level. For a shift from a gas, the clean face's work function is added. A shift is this line less the other, so that a positive one is a higher binding energy. Its initial-state part is the change in the depth of the shell's Kohn–Sham level without a hole, and its final-state part is the rest, which is negative where the hole is better screened. Satellites, multiplets and vibrations are left out.", "method": "Plane-wave PAW DFT in VASP 6.6.1, in r²SCAN, RPBE and PBEsol, all on that one structure, with a cutoff of 450 eV, real-space projectors, Gaussian smearing of 0.15 eV, a shifted 3×3 mesh, and the Coulomb kernel cut off across the vacuum. The PAW files are Co, S_GW, C and H. Each energy is the difference of two self-consistent total energies, with and without the hole (ΔSCF). The hole is spherical and has no spin, and the rest of the core is frozen. The runs are spin-polarised, with a free moment. The electron goes to the Fermi level. Our own classical correction, for a charge and its mirror image with the calculated dipole, takes out the repulsion of the hole's periodic images. Charges are Bader's, from critic2, and count the hole's own. They're only a rough guide to a shift, since a hole makes its atom's basin swell, and the border between two atoms of one element moves easily. So a species' gain of Bader electrons overstates what the hole draws from the slab, most of all where its atom is bonded to the surface. A bond here is a distance within about 0.4 Å of the sum of two covalent radii.", "scale": "The calculation gives only differences, so each functional is made to match one measured line of each element, which no shift depends on: S 2p3/2 at 170.2 eV in H2S gas (as given by Jolly, 1980); C 1s at 290.84 eV in CH4 gas (as given by Wang and Chong, 2025); Co 2p3/2 at 778.06 eV from the Fermi level in CoTe₂ (as given by Shelke et al., 2025).", "known_errors": "Our lab check was on faces of metals, clean and with atoms or small molecules. r²SCAN missed 19 measured shifts of the substrate's own top atoms by 0.07 eV on average, or 20% of their mean size (RPBE by 0.06 eV and PBEsol by 0.06 eV), and by 0.1 at most, and had the right sign in 15 of the 15 of 0.2 eV or more. It missed 34 binding energies by 0.20 eV on average, or 0.05% (RPBE by 0.26 eV and PBEsol by 0.27 eV), and by 0.7 at most. In a change of those from one species or surface to another it missed by 0.29 eV, or 23% of the changes' mean size. That met our own marks. It had no case like this one, with such a species on this sort of substrate, so these values' errors may be larger. The scale of Co is set in a metallic crystal, and carries over to other materials less well. On such scales r²SCAN's binding energies of gases were off from measurements by -0.1 to +0.1 eV for Sn, -1.2 to -0.3 eV for Ti, -1.1 to -0.3 eV for Cr, +0.3 to +0.4 eV for Fe and +0.2 to +0.9 eV for Co (at most 0.3%), and no other element was tested. A distance between such a line and another element's has that error too, and shifts between like compounds should be surer. On the molecules by which we chose the PAW files, r²SCAN's shifts differed on average from those of all-electron PySCF, whose whole core relaxes, by 0.29 eV for S (6%; 6 molecules; 0.05 eV in the final-state part alone), 0.05 eV for C (1%; 10 molecules; 0.03 eV in the final-state part alone) and 0.04 eV for Co (5%; 2 molecules; 0.17 eV in the final-state part alone). In tests on Al, Cu or Ru, a line moved by 0.02 eV on average and 0.07 at most with the holes twice as far apart, at the same coverage (6 holes, in PBEsol); by 0.01 eV on average and 0.02 at most with a finer k-mesh (6 holes, in PBEsol); by 0.04 eV on average and 0.14 at most with a cutoff of 600 eV and exact projectors (6 holes, in r²SCAN). At the top of a tall species the holes' distance moved one by 0.11 eV. No thicker slab of a metal was tested. No shift of a surface species from a free molecule was checked against measurements, and such a one also has the error of the face's vacuum level. The lines are for this coverage, and include the field of the species in the other cells. In three PBEsol tests outside metals, a quarter of the coverage moved a line by 0.14 to 0.37 eV, or 14 to 27% of the species' change to the vacuum level. A line also depends on its structure: bonds 0.02 Å shorter moved one molecule's Hf 4f by 0.22 eV.", "not_calculated": "The lines of 1 further sort of atom in or beside the species.", "substrate": {"about": "Its own lines are of a hole in a supercell of 36 atoms of the bulk crystal, at the slab's calculated lattice. The scales' crystals have lattices of their own, so even a pure metal's line can differ a little from the one that sets its scale.", "binding_energy_eV": {"Co 2p3/2": {"r²SCAN": 778.42, "RPBE": 778.29, "PBEsol": 778.35}}, "clean_face's_work_function_eV": {"r²SCAN": 5.01, "RPBE": 4.78, "PBEsol": 5.1}, "work_function_with_the_species_in_r²SCAN_eV": 3.92}, "lines": [{"line": "S 2p3/2", "atom": "S1", "which_is": "S in C6H5S, bonded to C, and to 2 Co of the surface", "atoms_like_it_with_itself": 1, "bond_lengths_ang": {"C": [1.78], "surface Co": [2.25, 2.31]}, "height_over_the_clean_face's_outermost_heavy_atom_ang": 1.9, "binding_energy_eV": {"r²SCAN": 162.29, "RPBE": 162.33, "PBEsol": 162.38}, "shifts": [{"from": "free PhSH's S bonded to H and C", "eV": {"r²SCAN": -2.1, "RPBE": -2.24, "PBEsol": -1.96}, "initial-state_part_in_r²SCAN_eV": 1.17, "final-state_part_in_r²SCAN_eV": -3.27}], "in_r²SCAN": {"bader_charge_without_and_with_the_hole_e": [-0.27, -0.28], "species'_gain_of_bader_electrons_with_the_hole": 0.81, "correction_for_the_hole's_images_already_included_eV": 0.0}}, {"line": "C 1s", "atom": "C2", "which_is": "C in C6H5S, bonded to H and 2 C, and to Co of the surface", "atoms_like_it_with_itself": 2, "bond_lengths_ang": {"H": [1.08], "C": [1.43, 1.44], "surface Co": [2.04]}, "height_over_the_clean_face's_outermost_heavy_atom_ang": 2.2, "binding_energy_eV": {"r²SCAN": 284.29, "RPBE": 284.32, "PBEsol": 284.38}, "shifts": [{"from": "free PhSH's C bonded to H and 2 C (the mean of 2 such atoms, at 290.37 eV in r²SCAN)", "eV": {"r²SCAN": -1.06, "RPBE": -1.15, "PBEsol": -0.95}, "initial-state_part_in_r²SCAN_eV": 1.81, "final-state_part_in_r²SCAN_eV": -2.87}], "in_r²SCAN": {"bader_charge_without_and_with_the_hole_e": [-0.1, -1.26], "species'_gain_of_bader_electrons_with_the_hole": 0.89, "correction_for_the_hole's_images_already_included_eV": 0.0}}, {"line": "C 1s", "atom": "C3", "which_is": "C in C6H5S, bonded to H and 2 C, and to Co of the surface", "atoms_like_it_with_itself": 2, "bond_lengths_ang": {"H": [1.09], "C": [1.43, 1.44], "surface Co": [2.32]}, "height_over_the_clean_face's_outermost_heavy_atom_ang": 2.0, "binding_energy_eV": {"r²SCAN": 284.67, "RPBE": 284.64, "PBEsol": 284.72}, "shifts": [{"from": "free PhSH's C bonded to H and 2 C (the mean of 2 such atoms, at 290.26 eV in r²SCAN)", "eV": {"r²SCAN": -0.58, "RPBE": -0.74, "PBEsol": -0.52}, "initial-state_part_in_r²SCAN_eV": 2.18, "final-state_part_in_r²SCAN_eV": -2.76}], "in_r²SCAN": {"bader_charge_without_and_with_the_hole_e": [-0.19, -1.24], "species'_gain_of_bader_electrons_with_the_hole": 0.83, "correction_for_the_hole's_images_already_included_eV": 0.0}}, {"line": "C 1s", "atom": "C4", "which_is": "C in C6H5S, bonded to 2 C and S, and to Co of the surface", "atoms_like_it_with_itself": 1, "bond_lengths_ang": {"C": [1.44, 1.44], "S": [1.78], "surface Co": [1.99]}, "height_over_the_clean_face's_outermost_heavy_atom_ang": 2.0, "binding_energy_eV": {"r²SCAN": 284.65, "RPBE": 284.63, "PBEsol": 284.74}, "shifts": [{"from": "free PhSH's C bonded to 2 C and S", "eV": {"r²SCAN": -1.49, "RPBE": -1.61, "PBEsol": -1.4}, "initial-state_part_in_r²SCAN_eV": 1.49, "final-state_part_in_r²SCAN_eV": -2.98}], "in_r²SCAN": {"bader_charge_without_and_with_the_hole_e": [-0.25, -1.26], "species'_gain_of_bader_electrons_with_the_hole": 0.92, "correction_for_the_hole's_images_already_included_eV": 0.0}}, {"line": "C 1s", "atom": "C5", "which_is": "C in C6H5S, bonded to H and 2 C", "atoms_like_it_with_itself": 1, "bond_lengths_ang": {"H": [1.09], "C": [1.44, 1.44]}, "height_over_the_clean_face's_outermost_heavy_atom_ang": 2.0, "binding_energy_eV": {"r²SCAN": 284.66, "RPBE": 284.61, "PBEsol": 284.68}, "shifts": [{"from": "free PhSH's C bonded to H and 2 C (the one at 290.09 eV in r²SCAN, 1.39 and 1.39 Å from its heavy neighbours)", "eV": {"r²SCAN": -0.42, "RPBE": -0.6, "PBEsol": -0.38}, "initial-state_part_in_r²SCAN_eV": 2.36, "final-state_part_in_r²SCAN_eV": -2.78}], "in_r²SCAN": {"bader_charge_without_and_with_the_hole_e": [-0.21, -1.24], "species'_gain_of_bader_electrons_with_the_hole": 0.83, "correction_for_the_hole's_images_already_included_eV": 0.0}}, {"line": "Co 2p3/2", "atom": "Co6", "which_is": "surface Co bonded to H and 9 Co, and to S of the species", "atoms_like_it_with_itself": 1, "bond_lengths_ang": {"H": [1.74], "Co": "2.41 to 2.53", "species S": [2.31]}, "height_over_the_clean_face's_outermost_heavy_atom_ang": 0.1, "doubt": "The atom has a moment, so its measured line is split by the hole's spin, and this is only about the mean of those parts.", "binding_energy_eV": {"r²SCAN": 778.34, "RPBE": 778.18, "PBEsol": 778.23}, "shifts": [{"from": "the substrate's own line", "eV": {"r²SCAN": -0.08, "RPBE": -0.11, "PBEsol": -0.12}, "initial-state_part_in_r²SCAN_eV": -0.13, "final-state_part_in_r²SCAN_eV": 0.05}], "in_r²SCAN": {"bader_charge_without_and_with_the_hole_e": [0.16, 0.03], "moment_without_and_with_the_hole_muB": [1.72, 0.43], "correction_for_the_hole's_images_already_included_eV": 0.0}}, {"line": "Co 2p3/2", "atom": "Co7", "which_is": "surface Co bonded to H and 9 Co", "atoms_like_it_with_itself": 2, "bond_lengths_ang": {"H": [1.71], "Co": "2.40 to 2.47"}, "height_over_the_clean_face's_outermost_heavy_atom_ang": 0.0, "doubt": "The atom has a moment, so its measured line is split by the hole's spin, and this is only about the mean of those parts.", "binding_energy_eV": {"r²SCAN": 778.38, "RPBE": 778.2, "PBEsol": 778.23}, "shifts": [{"from": "the substrate's own line", "eV": {"r²SCAN": -0.04, "RPBE": -0.09, "PBEsol": -0.12}, "initial-state_part_in_r²SCAN_eV": -0.06, "final-state_part_in_r²SCAN_eV": 0.02}], "in_r²SCAN": {"bader_charge_without_and_with_the_hole_e": [0.04, -0.07], "moment_without_and_with_the_hole_muB": [1.79, 0.47], "correction_for_the_hole's_images_already_included_eV": 0.0}}, {"line": "Co 2p3/2", "atom": "Co8", "which_is": "surface Co bonded to 9 Co, and to 2 C of the species", "atoms_like_it_with_itself": 2, "bond_lengths_ang": {"Co": "2.44 to 2.58", "species C": [2.04, 2.36]}, "height_over_the_clean_face's_outermost_heavy_atom_ang": 0.1, "doubt": "The atom has a moment, so its measured line is split by the hole's spin, and this is only about the mean of those parts.", "binding_energy_eV": {"r²SCAN": 778.37, "RPBE": 778.18, "PBEsol": 778.23}, "shifts": [{"from": "the substrate's own line", "eV": {"r²SCAN": -0.05, "RPBE": -0.11, "PBEsol": -0.12}, "initial-state_part_in_r²SCAN_eV": -0.09, "final-state_part_in_r²SCAN_eV": 0.04}], "in_r²SCAN": {"bader_charge_without_and_with_the_hole_e": [0.13, 0.02], "moment_without_and_with_the_hole_muB": [1.64, 0.35], "correction_for_the_hole's_images_already_included_eV": 0.0}}, {"line": "Co 2p3/2", "atom": "Co9", "which_is": "surface Co bonded to 9 Co, and to C of the species", "atoms_like_it_with_itself": 1, "bond_lengths_ang": {"Co": "2.40 to 2.52", "species C": [1.99]}, "height_over_the_clean_face's_outermost_heavy_atom_ang": 0.0, "doubt": "The atom has a moment, so its measured line is split by the hole's spin, and this is only about the mean of those parts.", "binding_energy_eV": {"r²SCAN": 778.32, "RPBE": 778.11, "PBEsol": 778.16}, "shifts": [{"from": "the substrate's own line", "eV": {"r²SCAN": -0.09, "RPBE": -0.18, "PBEsol": -0.19}, "initial-state_part_in_r²SCAN_eV": 0.04, "final-state_part_in_r²SCAN_eV": -0.13}], "in_r²SCAN": {"bader_charge_without_and_with_the_hole_e": [0.2, 0.06], "moment_without_and_with_the_hole_muB": [1.73, 0.34], "correction_for_the_hole's_images_already_included_eV": 0.0}}], "agreement_of_the_functionals": {"shifts_whose_sign_they_agree_on": 5, "shifts_whose_sign_they_disagree_on": 0, "other_shifts_within_0.1_eV_of_zero_in_one_or_more": 4, "their_mean_span": "0.16 eV, or 24% of the shifts' mean size"}, "clean_face's_top_atoms'_binding_energies_in_r²SCAN_eV": ["Co bonded to 9 Co, 0.0 Å deep: 778.28", "Co bonded to 12 Co, 1.9 Å deep: 778.47"], "structure": {"about": "In Å, with z along the outward normal. The atoms with lines are numbered, and the rest of the species and the slab's nearest atoms follow.", "cell_ang": [[9.853, 0.0, 0.0], [-4.927, 8.533, 0.0], [0.0, 0.0, 19.0]], "atoms": ["S1 0.00 0.00 0.00", "C2 1.33 3.89 0.23", "C3 -1.19 2.53 0.08", "C4 0.03 1.77 0.10", "C5 0.10 4.62 0.11", "Co6 1.35 -0.47 -1.81", "Co7 3.79 -0.43 -1.93", "Co8 1.38 3.86 -1.80", "Co9 0.09 1.70 -1.89", "C -1.17 3.95 0.21", "C 1.29 2.47 0.09", "H -2.12 1.99 0.31", "H -2.03 4.48 0.59", "H 0.13 5.69 0.36", "H 2.22 4.38 0.62", "H 2.19 1.89 0.33", "H 2.64 -1.19 -0.91", "Co -1.21 3.86 -1.82", "Co -1.18 -0.46 -1.86", "Co -2.43 1.71 -1.93", "Co 2.59 1.71 -1.92", "Co 0.11 5.98 -1.92", "Co 0.09 0.27 -3.82", "Co 2.53 0.28 -3.84", "Co -1.14 2.42 -3.83", "Co 1.30 2.42 -3.83", "Co 3.79 -1.86 -3.87", "Co 5.00 0.27 -3.89", "Co 2.54 -2.56 -1.95", "Co 6.24 -0.43 -1.98", "Co 5.01 1.68 -1.97", "Co 3.81 3.84 -1.98", "Co 2.56 5.98 -1.98", "Co 2.53 4.54 -3.86", "Co 1.31 -1.85 -3.87", "Co 0.08 4.53 -3.82", "Co 0.08 -2.59 -1.97", "Co 6.22 3.85 -1.99", "Co 1.30 6.68 -3.88", "Co 3.77 2.40 -3.88"]}, "run_times": ["the ground state of a slab in VASP, in PBEsol and then RPBE and then r²SCAN (77 atoms): 4,809 s on 16 vCPUs (AMD EPYC).", "a core hole of a slab in VASP, in PBEsol and then RPBE and then r²SCAN, 9 runs (77 atoms): 3,421 to 5,993 s each on 16 vCPUs (AMD EPYC, Intel Xeon)."]}